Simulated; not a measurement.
{"formula": "MnTiS4", "space_group": "P2/m", "property": "band gap and magnetic moments under pressure", "method": {"name": "r²SCAN+rVV10, from cells of slightly less and more volume with the shape and atoms relaxed, at 0 K", "program": "dft", "known_error": "In our tests of r²SCAN on nine mostly stiff crystals without moments, the gap's dE/d ln V was on average 1.0 eV from the measured one and its dE/dP 7 meV per GPa, though a soft crystal's error per GPa can be many times that, and those tests say nothing of a magnet's slopes."}, "notes": ["Its molecules, chains or layers are only weakly bound to one another, so the modulus, and any slope per GPa, is rough.", "The remaining notes are on the crystal's structure and ground state.", "r²SCAN+rVV10 can choose the wrong magnetic order, or give one to a crystal that really has none."], "caution": "Some of these results are doubtful; see the notes after them.", "structure": {"cell": {"a": 5.798, "b": 3.379, "c": 5.728, "beta": 90.51}, "sites": [["Mn", "1a", 0, 0, 0], ["Ti", "1e", 0.5, 0.5, 0], ["S", "2m", 0.3246, 0, 0.7556], ["S", "2n", 0.1581, 0.5, 0.2361]], "relaxed_in": "r²SCAN+rVV10", "starting_structure": "a calculated one from the Alexandria database"}, "values": {"gap_slope_with_pressure_meV_per_GPa": -31.5, "gap_slope_with_log_volume_eV": 0.94, "least_direct_gap_slope_with_log_volume_eV": 1.31, "log_moment_slope_with_log_volume": 0.27, "hydrostatic_bulk_modulus_GPa": 29.9}, "ground_state": {"method": "r²SCAN+rVV10", "program": "dft", "energy_above_hull_meV_per_atom": 26, "band_gap_eV": 0.19, "magnetic_order": "antiferromagnetic"}, "notes_on_the_results": {"notes": ["With 1% less and more volume (steps of 0.01 in ln V), and the shape and atoms relaxed, in the same magnetic order, the pressure changes by +0.31 and −0.29 GPa, which is a bulk modulus of 29.9 GPa. Each 1% of volume changes a by 0.13%, b by 0.11% and c by 0.76%, and the angles too.", "The r²SCAN+rVV10 gap changes by −9 meV when squeezed and by +9 meV when stretched, so dE/d ln V is 0.94 eV and dE/dP is −31.5 meV per GPa.", "The least direct gap changes by −13 meV when squeezed and by +13 meV when stretched, so its dE/d ln V is 1.31 eV and its dE/dP is −43.9 meV per GPa.", "The integral of the spin density's size, which is 0.61 μB per atom, changes by −0.27% when squeezed and by +0.26% when stretched, so d ln m/d ln V is 0.27.", "A slope of under 1 eV in the volume is within the method's error, so even its sign is unsure.", "The remaining notes are on the crystal's structure and ground state.", "Calculated moments can open a gap as narrow as this crystal's in one that is really a metal, as r²SCAN's do in TaSe₂, though a real gap may also be wider."]}, "run_times": {"this_property": ["r²SCAN+rVV10 relaxation in a fixed cell, 7 runs (12 atoms, 192 k-points, spin-polarised): from 9 s (1 step) to 31 s (4 steps) on 16 vCPUs (AMD EPYC), summing to 2.2 min.", "r²SCAN+rVV10 single point with band energies, 3 runs (12 atoms, 192 k-points, spin-polarised): from 16 s (bands at 160 k-points) to 22 s (bands at 180 k-points) on 16 vCPUs (AMD EPYC), summing to 56 s.", "Together these used 50 vCPU-minutes."]}}